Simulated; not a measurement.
{"formula": "Mg3PdAl3Si2", "space_group": "P-62m", "property": "relaxed structure and formation energy", "method": {"name": "r²SCAN", "program": "dft", "known_error": "On alloys and other crystals with few anions or none in our tests, it missed measured formation enthalpies by 0.05 eV per atom and volumes by 1.5% on average. Its competing phases and elements may have used any of our builds. Put on one zero, their energies agreed within 0.13 meV per atom in nine of ten, but about one magnetic run in fifty ended in another state."}, "notes": ["A learned potential took the relaxation's first steps, and DFT finished it. No distortion of lower symmetry was looked for, except any that an order of spins or orbitals brings, so the crystal may be unstable against one.", "The hull is built from a list of measured and predicted phases of these elements, in the same method. Most of those were relaxed by a learned potential and then loosely by DFT, which in a few left the potential's cell as it was.", "In our tests the cohesive energies of 22 transition metals missed by 0.4 eV per atom on average, and a compound carries its elements' errors in proportion.", "The states at the Fermi level are averaged over about 0.1 eV.", "Our list of phases has no other structure of this formula, so none was compared."], "values": {"formation_energy_eV_per_atom": -0.325, "energy_above_hull_meV_per_atom": 0, "cohesive_energy_eV_per_atom": 3.59, "band_gap_eV": 0.0, "states_at_fermi_level_per_eV_per_atom": 0.18, "unenhanced_sommerfeld_coefficient_mJ_per_K2_per_mol_of_atoms": 0.43, "density_g_per_cm3": 3.41, "volume_Å3_per_atom": 17.13, "magnetic_order": "none", "dimensions_of_bonding": 3, "is_polar": false, "nearest_neighbours_Å": {"Al–Si": 2.56, "Pd–Al": 2.6, "Mg–Pd": 2.72}, "neighbours": {"Mg": "1 Pd at 2.72 Å, 4 Si at 2.84 Å and 6 Al (2 at 3.04 and 4 at 3.10 Å)", "Pd": "6 Al at 2.60 Å and 3 Mg at 2.72 Å", "Al": "2 Si at 2.56 Å, 2 Pd at 2.60 Å, 2 Al at 2.88 Å and 6 Mg (2 at 3.04 and 4 at 3.10 Å)", "Si": "3 Al at 2.56 Å and 6 Mg at 2.84 Å"}, "shortest_distances_of_other_pairs_Å": {"Mg–Mg": 3.51, "Si–Si": 3.86, "Pd–Pd": 3.99}, "lowest_mixture_of_other_formulas": [{"formula": "Mg2Si", "space_group": "Fm-3m", "share_of_atoms": 0.5, "formation_energy_eV_per_atom": -0.204, "structure_is_from": "the Materials Project"}, {"formula": "Pd8Al21", "space_group": "I4_1/a", "share_of_atoms": 0.403, "formation_energy_eV_per_atom": -0.556, "structure_is_from": "the Materials Project"}, {"formula": "Si", "share_of_atoms": 0.056}, {"formula": "Al", "share_of_atoms": 0.042}], "energy_above_that_mixture_meV_per_atom": 0}, "structure": {"cell": {"a": 6.681, "c": 3.988}, "sites": [["Mg", "3f", 0.4071, 0, 0], ["Pd", "1a", 0, 0, 0], ["Al", "3g", 0.7514, 0, 0.5], ["Si", "2d", "1/3", "2/3", 0.5]], "relaxed_in": "r²SCAN", "before_relaxation": {"source": "a calculated one from the Alexandria database", "space_group": "P-62m", "cell": {"a": 6.754, "c": 3.969}, "sites": [["Mg", "3f", 0.4052, 0, 0], ["Pd", "1a", 0, 0, 0], ["Al", "3g", 0.7489, 0, 0.5], ["Si", "2d", "1/3", "2/3", 0.5]]}}, "notes_on_the_results": {"notes": ["The formation energy is relative to hcp Mg, fcc Pd (ferromagnetic in r²SCAN, unlike the real metal; the moments lower that metal by about 10 meV per Pd atom), fcc Al and diamond Si.", "The relaxed crystal is itself among the listed phases, one from Alexandria.", "No moments survive from a start with parallel spins."]}, "run_times": {"relaxation_and_ground_state": ["The learned potential PET-MAD, first guess at the structure, which DFT may not use (9 atoms): 11 s on 4 vCPUs (Intel Xeon).", "r²SCAN single point, 4 runs (9 atoms): from 5 s (243 k-points, light settings) to 14 s (243 k-points, spin-polarised, light settings) on 4 vCPUs, summing to 40 s.", "r²SCAN relaxation, 2 runs (9 atoms): 8 s (324 k-points, 5 steps) and 35 s (768 k-points, 4 steps) on 4 vCPUs.", "r²SCAN single point with band energies (9 atoms, 360 k-points, bands at 144 k-points): 13 s on 16 vCPUs (AMD EPYC).", "Together these used 9.7 vCPU-minutes."]}}